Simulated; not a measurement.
{"formula": "Ti2VIr2CuAl2", "space_group": "P-4m2", "property": "relaxed structure and formation energy", "method": {"name": "r²SCAN", "program": "dft", "known_error": "On magnetic metals in our tests, it missed measured formation enthalpies by 0.08 eV per atom and volumes by 2% on average. Its competing phases and elements may have used one too. Put on one zero, their energies agreed within 0.13 meV per atom in nine of ten, but about one magnetic run in fifty ended in another state."}, "notes": ["A learned potential took the relaxation's first steps, and DFT finished it. No distortion of lower symmetry was looked for, except any that an order of spins or orbitals brings, so the crystal may be unstable against one.", "The values with spin–orbit coupling rest on a further run, with no atom moved and the spins started along c. All the others leave it out.", "The hull is built from a list of measured and predicted phases of these elements, in the same method. Most of those were relaxed by a learned potential and then loosely by DFT, which in a few left the potential's cell as it was.", "In our tests the cohesive energies of 22 transition metals missed by 0.4 eV per atom on average, and a compound carries its elements' errors in proportion.", "The states at the Fermi level are averaged over about 0.1 eV.", "A label such as Ir1 counts that element's sites, in the structure's order.", "Our list of phases has no other structure of this formula, so none was compared.", "r²SCAN can give a metal moments that are too large, or that the real one lacks, and can choose the wrong order."], "values": {"formation_energy_eV_per_atom": -0.819, "energy_above_hull_meV_per_atom": 0, "cohesive_energy_eV_per_atom": 5.74, "band_gap_eV": 0.0, "states_at_fermi_level_per_eV_per_atom": 0.23, "unenhanced_sommerfeld_coefficient_mJ_per_K2_per_mol_of_atoms": 0.54, "density_g_per_cm3": 9.51, "volume_Å3_per_atom": 14.16, "magnetic_order": "ferromagnetic", "kind_of_order_is_decided_in_this_method": true, "net_moment_μB_per_formula_unit": 2.1, "formation_energy_with_spin_orbit_eV_per_atom": -0.814, "band_gap_with_spin_orbit_eV": 0.0, "states_at_fermi_level_with_spin_orbit_per_eV_per_atom": 0.23, "dimensions_of_bonding": 3, "is_polar": false, "nearest_neighbours_Å": {"Cu–Al": 2.61, "Ir–Al": 2.61, "Ti–Ir": 2.64, "Ti–V": 2.64}, "neighbours": {"Ti": "2 V at 2.64 Å, 4 Ir at 2.64 Å, 2 Cu at 2.64 Å and 6 Al (1 at 3.02, 4 at 3.04 and 1 at 3.11 Å)", "V": "4 Ti at 2.64 Å, 4 Al at 2.67 Å and 6 Ir (4 at 3.04 and 2 at 3.06 Å)", "Ir1": "4 Ti at 2.64 Å, 4 Al at 2.67 Å, 4 V at 3.04 Å and 2 Cu at 3.06 Å", "Ir2": "4 Al at 2.61 Å, 4 Ti at 2.64 Å, 4 Cu at 3.04 Å and 2 V at 3.06 Å", "Cu": "4 Al at 2.61 Å, 4 Ti at 2.64 Å and 6 Ir (4 at 3.04 and 2 at 3.06 Å)", "Al": "4 Ir (2 at 2.61 and 2 at 2.67 Å), 2 Cu at 2.61 Å, 2 V at 2.67 Å and 6 Ti (1 at 3.02, 4 at 3.04 and 1 at 3.11 Å)"}, "lowest_mixture_of_other_formulas": [{"formula": "Ti13Ir8Al9", "space_group": "R3m", "share_of_atoms": 0.441, "formation_energy_eV_per_atom": -0.921, "structure_is_by_analogy": true}, {"formula": "V3Ir", "space_group": "Pm-3n", "share_of_atoms": 0.167, "formation_energy_eV_per_atom": -0.563, "structure_is_from": "the Materials Project"}, {"formula": "Cu10Al3", "space_group": "P6_3/m", "share_of_atoms": 0.163, "formation_energy_eV_per_atom": -0.188, "structure_is_by_analogy": true}, {"formula": "Ir2TiAl", "space_group": "I4/mmm", "share_of_atoms": 0.139, "formation_energy_eV_per_atom": -1.078, "structure_is_from": "OQMD"}, {"formula": "Ti8Ir7Al15", "space_group": "Imm2", "share_of_atoms": 0.091, "formation_energy_eV_per_atom": -0.896, "structure_is_by_analogy": true}], "energy_above_that_mixture_meV_per_atom": -57}, "structure": {"cell": {"a": 4.3, "c": 6.125}, "sites": [["Ti", "2g", 0, 0.5, 0.2494], ["V", "1a", 0, 0, 0], ["Ir", "1b", 0.5, 0.5, 0], ["Ir", "1d", 0, 0, 0.5], ["Cu", "1c", 0.5, 0.5, 0.5], ["Al", "2g", 0, 0.5, 0.7421]], "relaxed_in": "r²SCAN", "before_relaxation": {"source": "a calculated one from the Open Quantum Materials Database", "space_group": "P-4m2", "cell": {"a": 4.309, "c": 6.147}, "sites": [["Ti", "2g", 0, 0.5, 0.2472], ["V", "1a", 0, 0, 0], ["Ir", "1b", 0.5, 0.5, 0], ["Ir", "1d", 0, 0, 0.5], ["Cu", "1c", 0.5, 0.5, 0.5], ["Al", "2g", 0, 0.5, 0.7437]]}}, "notes_on_the_results": {"notes": ["The formation energy is relative to ω-Ti (lower in r²SCAN than its usual form), bcc V, fcc Ir, fcc Cu and fcc Al.", "Its electrons could fill whole bands, but these overlap the next by at least 1.19 eV."]}, "run_times": {"relaxation_and_ground_state": ["The learned potential PET-OMat, first guess at the structure, which DFT may not use (8 atoms): 15 s on 4 vCPUs (Intel Xeon).", "r²SCAN single point, 11 runs: from 12 s (8 atoms, 96 k-points, spin-polarised) to 43 s (8 atoms, 768 k-points, spin-polarised) on 4 vCPUs (AMD EPYC), summing to 5.5 min.", "r²SCAN single point, 5 runs (spin-polarised): from 23 s (16 atoms, 256 k-points, light settings) to 90 s (32 atoms, 196 k-points) on 16 vCPUs (AMD EPYC), summing to 3.5 min.", "r²SCAN relaxation, 3 runs (spin-polarised): from 17 s (8 atoms, 360 k-points, 5 steps) to 90 s (32 atoms, 98 k-points, 4 steps) on 16 vCPUs (AMD EPYC), summing to 2.3 min.", "r²SCAN single point with band energies (8 atoms, 784 k-points, bands at 193 k-points, spin-polarised): 25 s on 16 vCPUs (AMD EPYC).", "r²SCAN single point with band energies, 3 runs (8 atoms, 784 k-points, spin-polarised): from 43 s (bands at 20 k-points) to 49 s (bands at 28 k-points) on 4 vCPUs (AMD EPYC), summing to 2.3 min.", "r²SCAN single point with density of states (8 atoms, 245 k-points, 1,960-point k-mesh for the density of states, spin-polarised): 10 s on 16 vCPUs (AMD EPYC).", "r²SCAN+SOC single point with density of states (8 atoms, 245 k-points, 1,960-point k-mesh for the density of states): 99 s on 16 vCPUs (AMD EPYC).", "Together these used 2.7 vCPU-hours."]}}